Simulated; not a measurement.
{"formula": "MgPd5Al", "space_group": "P4/mmm", "property": "Bader charges", "method": {"name": "r²SCAN, with Bader's analysis of the density", "program": "our DFT code", "known_error": "In our tests on over 100 crystals, our DFT code's and VASP's mean charges of an element differed by 0.01 e in the median, and by about 0.3 e at most, in perchlorates, where our DFT code's match a calculation with all the electrons."}, "notes": ["Sites are numbered by element in the order of the structure's list, and are given only where an element's atoms differ by 0.05 e or more.", "A Bader charge is not an oxidation state: in a salt it's usually smaller, and in an alloy it also counts how the atoms share the space.", "Our own script averages the atoms' charges, and gives any maximum of the density on a bond between two like atoms of a non-metal or metalloid to those atoms.", "Electrons between the atoms, as in an electride, count as an atom's unless the density has a maximum there."], "structure": {"cell": {"a": 4.05, "c": 6.696}, "sites": [["Mg", "1a", 0, 0, 0], ["Pd", "1c", 0.5, 0.5, 0], ["Pd", "4i", 0, 0.5, 0.2845], ["Al", "1d", 0.5, 0.5, 0.5]], "relaxed_in": "r²SCAN", "starting_structure": "a calculated one from the Alexandria database"}, "values": {"mean_charges_e": {"Mg": 1.61, "Pd": -0.72, "Al": 1.99}, "charges_of_unlike_sites_e": {"Pd1": -0.53, "Pd2": -0.77}, "mean_basin_volumes_Å3": {"Mg": 5.5, "Pd": 19.8, "Al": 5.5}}, "ground_state": {"method": "r²SCAN", "program": "our DFT code", "energy_above_hull_meV_per_atom": 97, "magnetic_order": "none"}, "run_times": {"this_property": ["Our DFT code, r²SCAN single point with Bader charges (7 atoms, 810 k-points): 24 s on 4 vCPUs (Intel Xeon)."]}}